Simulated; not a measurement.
{"formula": "(H3O)4(SO4)2·9H2O", "space_group": "Cm", "property": "electric field gradients and quadrupole couplings", "method": {"name": "r²SCAN+rVV10", "program": "dft", "known_error": "In our tests on 74 crystals, 83 quadrupole couplings of various elements lay typically 10% from the measured ones, and within 25% four times in five, though small ones can be far off."}, "notes": ["The gradients are for atoms at rest. Vzz is the tensor's principal value of largest size. A coupling is the size of eQVzz/h, for the isotope's tabulated quadrupole moment Q (Stone, IAEA, INDC(NDS)-0833, 2021). A site's number counts its element's sites in the structure's order.", "Our tests had no ²H. Where water or a CH₃, NH₃ or NH₄ group turns, a measured coupling is an average, and can be far smaller.", "The remaining notes are on the crystal's structure and ground state.", "In a crystal of molecules, the gap in r²SCAN+rVV10 was typically 35 to 45% narrower than by G₀W₀ in our tests."], "caution": "Some of these results are doubtful; see the notes after them.", "structure": {"cell": {"a": 6.131, "b": 26.41, "c": 5.792, "beta": 111.07}, "sites": [["H", "2a", 0, 0, 0], ["H", "2a", 0.2346, 0, 0.7308], ["H", "4b", 0.0007, 0.2319, 0.2447], ["H", "4b", 0.0321, 0.0963, 0.2642], ["H", "4b", 0.0257, 0.2029, 0.526], ["H", "4b", 0.0733, 0.3951, 0.828], ["H", "4b", 0.0732, 0.4226, 0.5826], ["H", "4b", 0.0986, 0.0335, 0.475], ["H", "4b", 0.2273, 0.3277, 0.5771], ["H", "4b", 0.2473, 0.4672, 0.8917], ["H", "4b", 0.2372, 0.1955, 0.4132], ["H", "4b", 0.3202, 0.4194, 0.3417], ["H", "4b", 0.3557, 0.0299, 0.104], ["H", "4b", 0.3677, 0.2745, 0.8912], ["H", "4b", 0.4209, 0.2186, -0.0081], ["H", "4b", 0.4623, 0.347, 0.7852], ["S", "4b", 0.393, 0.1287, 0.1652], ["O", "2a", 0.1924, 0, 0.546], ["O", "2a", 0.2664, 0, 0.0164], ["O", "2a", 0.8309, 0, 0.9845], ["O", "4b", 0.0148, 0.4207, 0.2551], ["O", "4b", 0.1411, 0.4228, 0.7628], ["O", "4b", 0.116, 0.2194, 0.429], ["O", "4b", 0.1398, 0.1191, 0.051], ["O", "4b", 0.3599, 0.2512, 0.0219], ["O", "4b", 0.3869, 0.3178, 0.6826], ["O", "4b", 0.4416, 0.1623, 0.3841], ["O", "4b", 0.4846, 0.1517, -0.0135], ["O", "4b", 0.4913, 0.4182, 0.4]], "relaxed_in": "r²SCAN+rVV10", "starting_structure": "a calculated one from the Materials Project"}, "values": {"sites": {"H1": {"Vzz_1e21_V_per_m2": 2.39, "asymmetry": 0.14, "isotope": "2H", "quadrupole_coupling_size_MHz": 0.165, "highest_NQR_line_MHz": 0.129}, "H2": {"Vzz_1e21_V_per_m2": 2.43, "asymmetry": 0.15, "isotope": "2H", "quadrupole_coupling_size_MHz": 0.168, "highest_NQR_line_MHz": 0.133}, "H3": {"Vzz_1e21_V_per_m2": 0.76, "asymmetry": 0.24, "isotope": "2H", "quadrupole_coupling_size_MHz": 0.053, "highest_NQR_line_MHz": 0.043}, "H4": {"Vzz_1e21_V_per_m2": 3.2, "asymmetry": 0.13, "isotope": "2H", "quadrupole_coupling_size_MHz": 0.221, "highest_NQR_line_MHz": 0.173}, "H5": {"Vzz_1e21_V_per_m2": 2.13, "asymmetry": 0.18, "isotope": "2H", "quadrupole_coupling_size_MHz": 0.147, "highest_NQR_line_MHz": 0.117}, "H6": {"Vzz_1e21_V_per_m2": 3.34, "asymmetry": 0.14, "isotope": "2H", "quadrupole_coupling_size_MHz": 0.231, "highest_NQR_line_MHz": 0.181}, "H7": {"Vzz_1e21_V_per_m2": 3.62, "asymmetry": 0.14, "isotope": "2H", "quadrupole_coupling_size_MHz": 0.25, "highest_NQR_line_MHz": 0.196}, "H8": {"Vzz_1e21_V_per_m2": 1.32, "asymmetry": 0.14, "isotope": "2H", "quadrupole_coupling_size_MHz": 0.091, "highest_NQR_line_MHz": 0.072}, "H9": {"Vzz_1e21_V_per_m2": 3.26, "asymmetry": 0.09, "isotope": "2H", "quadrupole_coupling_size_MHz": 0.225, "highest_NQR_line_MHz": 0.174}, "H10": {"Vzz_1e21_V_per_m2": 1.43, "asymmetry": 0.14, "isotope": "2H", "quadrupole_coupling_size_MHz": 0.099, "highest_NQR_line_MHz": 0.078}, "H11": {"Vzz_1e21_V_per_m2": 2.56, "asymmetry": 0.12, "isotope": "2H", "quadrupole_coupling_size_MHz": 0.177, "highest_NQR_line_MHz": 0.138}, "H12": {"Vzz_1e21_V_per_m2": 3.42, "asymmetry": 0.12, "isotope": "2H", "quadrupole_coupling_size_MHz": 0.236, "highest_NQR_line_MHz": 0.184}, "H13": {"Vzz_1e21_V_per_m2": 3.03, "asymmetry": 0.12, "isotope": "2H", "quadrupole_coupling_size_MHz": 0.209, "highest_NQR_line_MHz": 0.163}, "H14": {"Vzz_1e21_V_per_m2": 3.01, "asymmetry": 0.12, "isotope": "2H", "quadrupole_coupling_size_MHz": 0.208, "highest_NQR_line_MHz": 0.162}, "H15": {"Vzz_1e21_V_per_m2": 3.43, "asymmetry": 0.12, "isotope": "2H", "quadrupole_coupling_size_MHz": 0.237, "highest_NQR_line_MHz": 0.185}, "H16": {"Vzz_1e21_V_per_m2": 3.39, "asymmetry": 0.1, "isotope": "2H", "quadrupole_coupling_size_MHz": 0.234, "highest_NQR_line_MHz": 0.182}, "S": {"Vzz_1e21_V_per_m2": 1.19, "asymmetry": 0.97, "isotope": "33S", "quadrupole_coupling_size_MHz": 2.0, "highest_NQR_line_MHz": 1.14}, "O1": {"Vzz_1e21_V_per_m2": -11.5, "asymmetry": 0.18, "Vzz_axis": "at 74° to the line to its nearest atom, an H", "isotope": "17O", "quadrupole_coupling_size_MHz": 7.12, "highest_NQR_line_MHz": 2.12}, "O2": {"Vzz_1e21_V_per_m2": -10.9, "asymmetry": 0.84, "Vzz_axis": "at 90° to the line to its nearest atom, an H", "isotope": "17O", "quadrupole_coupling_size_MHz": 6.73, "highest_NQR_line_MHz": 1.83}, "O3": {"Vzz_1e21_V_per_m2": -11.7, "asymmetry": 0.23, "Vzz_axis": "along c", "isotope": "17O", "quadrupole_coupling_size_MHz": 7.25, "highest_NQR_line_MHz": 2.15}, "O4": {"Vzz_1e21_V_per_m2": 13.3, "asymmetry": 0.09, "Vzz_axis": "towards a neighbouring S", "isotope": "17O", "quadrupole_coupling_size_MHz": 8.21, "highest_NQR_line_MHz": 2.46}, "O5": {"Vzz_1e21_V_per_m2": -14.5, "asymmetry": 0.65, "Vzz_axis": "at 88° to the line to its nearest atom, an H", "isotope": "17O", "quadrupole_coupling_size_MHz": 9.0, "highest_NQR_line_MHz": 2.53}, "O6": {"Vzz_1e21_V_per_m2": -12.0, "asymmetry": 0.3, "Vzz_axis": "at 75° to the line to its nearest atom, an H", "isotope": "17O", "quadrupole_coupling_size_MHz": 7.44, "highest_NQR_line_MHz": 2.19}, "O7": {"Vzz_1e21_V_per_m2": 13.1, "asymmetry": 0.12, "Vzz_axis": "towards a neighbouring S", "isotope": "17O", "quadrupole_coupling_size_MHz": 8.12, "highest_NQR_line_MHz": 2.43}, "O8": {"Vzz_1e21_V_per_m2": -12.2, "asymmetry": 0.74, "Vzz_axis": "at 81° to the line to its nearest atom, an H", "isotope": "17O", "quadrupole_coupling_size_MHz": 7.54, "highest_NQR_line_MHz": 2.08}, "O9": {"Vzz_1e21_V_per_m2": -11.4, "asymmetry": 0.91, "Vzz_axis": "at 88° to the line to its nearest atom, an H", "isotope": "17O", "quadrupole_coupling_size_MHz": 7.07, "highest_NQR_line_MHz": 1.9}, "O10": {"Vzz_1e21_V_per_m2": 13.4, "asymmetry": 0.23, "Vzz_axis": "towards a neighbouring S", "isotope": "17O", "quadrupole_coupling_size_MHz": 8.3, "highest_NQR_line_MHz": 2.46}, "O11": {"Vzz_1e21_V_per_m2": 13.0, "asymmetry": 0.2, "Vzz_axis": "towards a neighbouring S", "isotope": "17O", "quadrupole_coupling_size_MHz": 8.06, "highest_NQR_line_MHz": 2.4}, "O12": {"Vzz_1e21_V_per_m2": -12.6, "asymmetry": 0.75, "Vzz_axis": "at 83° to the line to its nearest atom, an H", "isotope": "17O", "quadrupole_coupling_size_MHz": 7.83, "highest_NQR_line_MHz": 2.16}}}, "ground_state": {"method": "r²SCAN+rVV10", "program": "dft", "energy_above_hull_meV_per_atom": 0, "magnetic_order": "none"}, "notes_on_the_results": {"notes": ["By Löwdin's projections, O10's p orbital along the axis of Vzz holds 1.44 electrons, and the two across it 1.79 each on average; O4's p orbital along the axis of Vzz holds 1.45 electrons, and the two across it 1.78 each on average; O5's p orbital along the axis of Vzz holds 1.96 electrons, and the two across it 1.56 each on average. These counts move charge from anions to cations, so they compare only between sites with like neighbours, and to about 0.03 electron. In our tests such counts followed large changes of a gradient, but not always those of about 10%.", "Where the asymmetry is near 1, Vzz's sign and axis say little.", "The remaining notes are on the crystal's structure and ground state.", "Learned potentials relaxed some other structures of this formula and put them higher, and DFT didn't calculate them, so one may still be lower."]}, "run_times": {"this_property": ["r²SCAN+rVV10 single point with electric field gradients (53 atoms, 96 k-points): 32 s on 16 vCPUs (Intel Xeon).", "r²SCAN+rVV10 single point (53 atoms, 96 k-points): 58 s on 16 vCPUs (Intel Xeon).", "Together these used 24 vCPU-minutes."]}}